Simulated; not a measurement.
{"formula": "RbBaGaTe3", "space_group": "Cmcm", "property": "electric field gradients and quadrupole couplings", "method": {"name": "r²SCAN+rVV10", "program": "dft", "known_error": "In our tests on 74 crystals, 83 quadrupole couplings of various elements lay typically 10% from the measured ones, and within 25% four times in five, though small ones can be far off."}, "notes": ["The gradients are for atoms at rest. Vzz is the tensor's principal value of largest size. A coupling is the size of eQVzz/h, for the isotope's tabulated quadrupole moment Q (Stone, IAEA, INDC(NDS)-0833, 2021). A site's number counts its element's sites in the structure's order.", "Spin–orbit coupling is left out, which can move the gradients at and beside Te. In our tests it moved some heavy elements' by next to nothing, and Bi's in Bi₂Se₃ by over half.", "The remaining notes are on the crystal's structure and ground state.", "Without spin–orbit coupling, a narrow gap in r²SCAN+rVV10 of a compound of Sb, Te, Hg or Tl can be too wide as well as too narrow."], "caution": "Some of these results are doubtful; see the notes after them.", "structure": {"cell": {"a": 4.609, "b": 15.544, "c": 13.369}, "sites": [["Rb", "4c", 0, 0.2659, 0.25], ["Ba", "4a", 0, 0, 0], ["Ga", "4c", 0, 0.5589, 0.25], ["Te", "4c", 0, 0.9509, 0.25], ["Te", "8f", 0, 0.352, 0.5868]], "relaxed_in": "r²SCAN+rVV10", "starting_structure": "a calculated one from the Open Quantum Materials Database"}, "values": {"sites": {"Rb": {"Vzz_1e21_V_per_m2": -1.19, "asymmetry": 0.86, "isotope": "87Rb", "quadrupole_coupling_size_MHz": 3.83, "highest_NQR_line_MHz": 2.14}, "Ba": {"Vzz_1e21_V_per_m2": -5.28, "asymmetry": 0.66, "isotope": "137Ba", "quadrupole_coupling_size_MHz": 30.2, "highest_NQR_line_MHz": 16.1}, "Ga": {"Vzz_1e21_V_per_m2": -8.32, "asymmetry": 0.39, "Vzz_axis": "along c", "isotope": "69Ga", "quadrupole_coupling_size_MHz": 34.4, "highest_NQR_line_MHz": 17.6}, "Te1": {"Vzz_1e21_V_per_m2": 35.1, "asymmetry": 0.91}, "Te2": {"Vzz_1e21_V_per_m2": 48.7, "asymmetry": 0.19}}}, "ground_state": {"method": "r²SCAN+rVV10", "program": "dft", "energy_above_hull_meV_per_atom": 74, "magnetic_order": "none"}, "notes_on_the_results": {"notes": ["By Löwdin's projections, Ga's p orbital along the axis of Vzz holds 0.69 electrons, and the two across it 0.61 each on average. These counts move charge from anions to cations, so they compare only between sites with like neighbours, and to about 0.03 electron. In our tests an imbalance of under 0.2 electron followed the gradient poorly.", "Where the asymmetry is near 1, Vzz's sign and axis say little."]}, "run_times": {"this_property": ["r²SCAN+rVV10 single point with electric field gradients (12 atoms, 96 k-points): 43 s on 4 vCPUs (Intel Xeon).", "r²SCAN+rVV10 single point (12 atoms, 96 k-points): 70 s on 4 vCPUs (Intel Xeon).", "Together these used 7.5 vCPU-minutes."]}}